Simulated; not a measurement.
{"formula": "In2MoO4(TeO3)2", "space_group": "P2_1/c", "property": "point defect", "of": {"defect": "In on Te's site", "site": ["Te", "4e", 0.3923, 0.2346, 0.7649]}, "method": {"name": "r²SCAN+rVV10 supercell at one k-point, searched from several starting structures in PBEsol, corrected for its size, and set against HSE06's band edges", "program": "VASP 6.6.1, with our DFT code for the band edges and the permittivity, and pydefect 0.10.1 for the correction", "known_error": "This sort of defect wasn't checked systematically, but donors' levels deeper than 0.1 eV were 0.4 eV from measured ones on average, and anion vacancies' 0.6 eV; formation energies were 0.5 eV off for Schottky and Frenkel pairs, nearly all in halides, and a like calculation of neutral oxygen vacancies was 0.8 eV off."}, "notes": ["Charges from +3 to −3 were calculated, in a supercell of 120 atoms whose images lie 10.7 Å apart. There, at one mean-value k-point, away from Γ, VASP relaxed 20 defect structures with PBEsol, and then, with r²SCAN+rVV10, the best at each charge that the defect held. A relaxation stops, often at its first step in the second functional, once it is predicted to gain under 4 meV more in the first or 8 meV in the second, and that gain is counted. One that runs out of steps may have up to 50 meV left. The size correction (after Kumagai and Oba) uses a static permittivity of 11.9 to 19.5 by axis. Of two sites it is on the one that is lowest at a charge of −3, by 0.10 eV in PBEsol. Its other charges were started only there, and on another site its levels may differ.", "This In has no valence electron left to give once the defect's charge is −1, so at +3 the further holes are on the host's atoms, some of which may have formed a new bond. Only the nearest neighbours are listed, so longer bonds may be left out.", "The remaining notes are on the crystal's structure and ground state.", "In a wide-gap oxide of Ti, V, Nb, Ta, Mo or W, the gap in r²SCAN+rVV10 is typically 0 to 15% below the measured edge of absorption, by our tests."], "caution": "Some of these results are doubtful; see the notes after them.", "values": {"stable_charges": null, "transition_levels": null, "formation_energy_with_fermi_level_at_valence_band_top_eV": null, "formation_energy_with_fermi_level_in_mid_gap_eV": null}, "structure": {"cell": {"a": 11.97, "b": 5.342, "c": 16.881, "beta": 131.83}, "sites": [["In", "4e", 0.0312, 0.2079, 0.1863], ["In", "4e", 0.1811, 0.7408, 0.1252], ["Mo", "4e", 0.3304, 0.7303, 0.3924], ["Te", "4e", 0.1879, 0.1945, 0.4657], ["Te", "4e", 0.3923, 0.2346, 0.7649], ["O", "4e", 0.0163, 0.1044, 0.9153], ["O", "4e", 0.0824, 0.0486, 0.3256], ["O", "4e", 0.1023, 0.5926, 0.9791], ["O", "4e", 0.189, 0.5306, 0.3732], ["O", "4e", 0.2067, 0.0759, 0.7186], ["O", "4e", 0.2549, 0.5686, 0.779], ["O", "4e", 0.2757, 0.0848, 0.134], ["O", "4e", 0.393, 0.5825, 0.9989], ["O", "4e", 0.3973, 0.5571, 0.2021], ["O", "4e", 0.48, 0.5783, 0.418]], "relaxed_in": "r²SCAN+rVV10", "starting_structure": "a measured one from the Crystallography Open Database"}, "ground_state": {"method": "r²SCAN+rVV10", "program": "our DFT code", "energy_above_hull_meV_per_atom": 0, "magnetic_order": "none"}, "notes_on_the_results": {"notes": ["The band edges are HSE06's, by our DFT code, 3.9 eV apart. Aligned by the mean electrostatic potential, HSE06's valence-band top lies 0.54 eV below r²SCAN+rVV10's, and its conduction-band bottom 0.32 eV above r²SCAN+rVV10's, whose gap is 3.06 eV with the supercell's settings. These values leave out spin–orbit coupling, which hardly changes the ground state's gap. Unless it is said below, a deep level stays put while those edges move, so its depth changes by that edge's shift.", "The defect's levels aren't settled, since at a charge of +1 a run didn't finish or didn't settle.", "The study goes on without counting those runs of the defect, so none of the numbers below is settled. As the Fermi level rises through the gap, the defect's charge goes from +3 to −1, then −2. (+3/−1) lies 1.64 eV above the valence-band top and 2.28 eV below the conduction-band bottom. It takes more than one electron at once (negative U), and there the charge +2 lies 0.50 eV higher, +1 lies 0.29 eV higher and 0 lies 0.48 eV higher with its hole self-trapped (and its self-interaction taken out). (−1/−2) lies 3.64 eV above the valence-band top and 0.28 eV below the conduction-band bottom.", "At a charge of −2, with one unpaired electron and 66% of the atoms' spin on two Mo, it has 6 O at 2.17 to 2.34 Å, where Te had 4 O at 1.91 to 2.54 Å. At a charge of −1, it has 6 O at 2.16 to 2.30 Å, where Te had 3 O at 1.91 to 1.99 Å. At a charge of +3, it has 6 O at 2.16 to 2.36 Å, where Te had 3 O at 1.91 to 1.99 Å, and lies 0.3 Å off the site, and 2 O atoms have moved 1.0 to 1.2 Å towards the defect's site.", "Formation energy, not settled: 1.30 eV with the Fermi level in mid-gap (−3.31 eV at the valence-band top and −0.94 eV at the conduction-band bottom), under the conditions of growth that favour the defect most, with chemical potentials, counted from the elements at 0 K, of −2.31 eV for In and −0.34 eV for Te, in equilibrium with solid In₆TeO₁₂ from the Materials Project, solid In₂TeO₆ from the Materials Project and solid In₂Mo₃O₁₂ from the Materials Project. Under the conditions that favour it least, it costs 0.47 eV more. Where the energy is below zero, the defect would form until it had moved the Fermi level.", "At a charge of 0 the defect can capture an electron from the conduction-band bottom, which frees 2.75 eV. Its luminescence isn't settled, since its levels aren't, so these numbers are only for information. The atoms then move, by 3.3 amu^½ Å in mass-weighted distance, and give 0.81 eV to phonons, so the emission peaks at 1.95 eV. Of that relaxation, 0.22 eV is the correction for the cell's size, mostly for the ions' polarisation beyond it. The motion and its forces are only those within the cell. By the forces that set off that motion, the phonons' mean energy is 62 meV, and so the Huang–Rhys factor is 13. That makes the band 0.53 eV wide at half its height in the cold, and 0.58 eV at 300 K. The two states' parabolas cross 1.2 eV up, which is the classical barrier to capture without light. Any error in HSE06's gap passes into these energies. This capture is at the level (0/−1), 1.17 eV above the valence-band top and 2.75 eV below the conduction-band bottom. That isn't among the levels above, since the state at a charge of 0 misses being stable by 0.48 eV where it comes nearest. In that state the hole traps itself. 27% of its orbital is on one Te, with 32% in all on two O nearby. The Te's 4 bonds to O, of 1.91 to 2.21 Å, shorten by between 0.02 and 0.15 Å.", "At a charge of +1 at least one starting structure didn't settle, or rearranged the whole cell, and is left out. That near the conduction-band bottom, and at so high a charge, (−1/−2) may not lie in the gap at all, given the error of the correction for the cell's size."]}, "run_times": {"this_property": ["Our DFT code, r²SCAN single point, 2 runs (60 atoms): 42 s (60 k-points) and 2.1 min (12 k-points) on 16 vCPUs (Intel Xeon).", "Our DFT code, r²SCAN single point with band energies, 4 runs (60 atoms): from 67 s (12 k-points, bands at 37 k-points) to 91 s (12 k-points, bands at 20 k-points) on 16 vCPUs (Intel Xeon), summing to 5.1 min.", "Our DFT code, HSE06 single point with band energies (60 atoms, 8 k-points, bands at 1 k-point): 3.9 min on 32 vCPUs (Intel Xeon).", "Our DFT code, r²SCAN DFPT Γ-point phonons, permittivity and Born charges with their ground state (60 atoms, 12 k-points, 144-point k-mesh for the field's response in a reduced basis): 2.1 h on 32 vCPUs (Intel Xeon).", "pydefect, finite-size charge corrections, 31 runs: 2 to 6 s each on 4 vCPUs, summing to 89 s.", "Its runs, timed or not, include those on the perfect crystal, and any on an element, but not those behind its hull of competing phases."]}}